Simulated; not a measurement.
{"formula": "AlF3", "space_group": "R-3c", "property": "a dopant's or impurity's charge states, levels and formation energy", "of": {"defect": "Au on Al's site"}, "series": ["Guests on Al's site in AlF3 (R-3c)", "Au on Al's site in different crystals"], "results": {"r²SCAN": {"method": {"name": "r²SCAN supercell at one k-point, searched from several starting structures in PBEsol, corrected for its size, and set against HSE06's band edges", "program": "VASP 6.6.1 for the supercells and the alignment of the band edges, and our DFT code for the host's permittivities, gap in HSE06 and competing phases, with our own scripts for the search, the relaxations and the size correction", "known_error": "As it's run here, against 33 measured levels of 4d and 5d metals on a site (21 in Si or Ge), this method was 0.18 eV off on average, or 14% of the gap (35% at worst), and mostly too high, where guessing mid-gap is 26% off. Any that it didn't find in the gap (5) count as at its edge. That passed our mark. The tests of the method as it's run here weren't blind: the calculation, and our rules for which values count, were refined after results on those cases had been seen, though nothing was fitted to them. Formation energies were checked only for 8 interstitial 3d metals in Si, and were 0.43 eV (16%) from measured ones on average, and mostly too low.", "formation_energies": "They are VASP's, and aren't shifted to our DFT code's, since no repeat in that code gave one. Only one of the host's elements is set by our DFT code's formation energy of the host. VASP's PAW files here are lighter, and on 247 binary compounds such files' formation energies differed from our DFT code's by 2% on average, but by up to 0.6 eV an ion in oxides."}, "values": {"stable_charges": null, "transition_levels": null, "formation_energy_with_fermi_level_at_valence_band_top_eV": null, "formation_energy_with_fermi_level_in_mid_gap_eV": null}}, "HSE06": {"method": {"name": "HSE06 supercell at one k-point, with the atoms relaxed from where r²SCAN left them after a search in PBEsol, and also from where the other hybrid did, and corrected for its size", "program": "Our DFT code, after the semilocal runs in VASP 6.6.1, with our own scripts for the search, the relaxations and the size correction", "known_error": "As it's run here, against 33 measured levels of 4d and 5d metals on a site (21 in Si or Ge), this method was 0.12 eV off on average, or 10% of the gap (32% at worst), and mostly too high, where guessing mid-gap is 26% off. Any that it didn't find in the gap (6) count as at its edge. That passed our mark. The tests of the method as it's run here weren't blind: the calculation, and our rules for which values count, were refined after results on those cases had been seen, though nothing was fitted to them."}, "values": {"stable_charges": null, "transition_levels": null}}, "DD-RSH-CAM": {"method": {"name": "DD-RSH-CAM supercell at one k-point, with the atoms relaxed from where r²SCAN left them after a search in PBEsol, and also from where the other hybrid did, and corrected for its size", "program": "Our DFT code, after the semilocal runs in VASP 6.6.1, with our own scripts for the search, the relaxations and the size correction", "known_error": "As it's run here, against 31 measured levels of 4d and 5d metals on a site (21 in Si or Ge), this method was 0.17 eV off on average, or 13% of the gap (32% at worst), and mostly too high, where guessing mid-gap is 25% off. Any that it didn't find in the gap (6) count as at its edge. That passed our mark. It gave no value for 2 more. The tests of the method as it's run here weren't blind: the calculation, and our rules for which values count, were refined after results on those cases had been seen, though nothing was fitted to them."}, "values": {"stable_charges": null, "transition_levels": null}}}, "explaining_quantities": {"about": "These are for the first supercell, and the charges that came out stable, except those whose energy is only an estimate. Each functional relaxes from the last one's structure, and stops once it's predicted to gain under 8 meV more (16 in r²SCAN, after its first step), so distances may be a few hundredths of an Å off its own minimum, or still the last one's. One k-point can split bonds that should be equal, by as much as 6% for a soft centre in a narrow gap, and so a splitting of that size doesn't show a real distortion. A guest's move off its site may be false too. Orbitals are Kohn–Sham ones at the supercell's one k-point, which misses the band edges, and count from that functional's own valence-band top with no correction for the cell's charge, so they aren't transition levels. The nearest atoms needn't all be bonded.", "host_band_edges_on_r²SCAN's_structure_with_the_mean_potentials_aligned": {"r²SCAN": {"valence_band_top_eV": 0.0, "conduction_band_bottom_eV": 9.08}, "HSE06": {"valence_band_top_eV": -1.18, "conduction_band_bottom_eV": 9.34}}, "r²SCAN": {"moments_and_shares": "within VASP's atomic spheres", "nearest_atoms_of_the_replaced_atom_Å": {"F": [1.8, 1.8, 1.8, 1.8, 1.8, 1.8]}, "by_charge": {"+2": {"is_settled": false, "nearest_atoms_Å": {"F": [1.92, 1.92, 1.92, 1.92, 1.92, 1.93]}, "guest_off_its_site_Å": 0.01, "largest_move_of_a_host_atom_Å": 0.29, "the_cell's_moment_μB": 0, "highest_filled_orbital": {"eV": 0.1, "percent_on_the_guest": 0}, "lowest_empty_orbital": {"eV": 1.55, "percent_on_the_guest": 48}}, "+1": {"is_settled": false, "no_atom_moved_in_this_functional": true, "nearest_atoms_Å": {"F": [1.94, 1.95, 1.95, 1.95, 2.09, 2.09]}, "guest_off_its_site_Å": 0.0, "largest_move_of_a_host_atom_Å": 0.38, "the_cell's_moment_μB": 1, "moment_on_the_guest_μB": 0.5, "highest_filled_orbital": {"eV": 1.27, "percent_on_the_guest": 46}, "lowest_empty_orbital": {"eV": 2.05, "percent_on_the_guest": 52}}, "0": {"is_settled": false, "nearest_atoms_Å": {"F": [2.06, 2.07, 2.08, 2.08, 2.08, 2.09]}, "guest_off_its_site_Å": 0.01, "largest_move_of_a_host_atom_Å": 0.36, "the_cell's_moment_μB": 2, "moment_on_the_guest_μB": 1.19, "highest_filled_orbital": {"eV": 1.95, "percent_on_the_guest": 52}, "lowest_empty_orbital": {"eV": 3.65, "percent_on_the_guest": 64}}, "-1": {"is_settled": false, "nearest_atoms_Å": {"F": [2.11, 2.12, 2.13, 2.13, 2.3, 2.32]}, "guest_off_its_site_Å": 0.01, "largest_move_of_a_host_atom_Å": 0.61, "the_cell's_moment_μB": 1, "moment_on_the_guest_μB": 0.71, "highest_filled_orbital": {"eV": 4.23, "percent_on_the_guest": 72}, "lowest_empty_orbital": {"eV": 5.08, "percent_on_the_guest": 74}}, "-2": {"is_settled": false, "nearest_atoms_Å": {"F": [2.04, 2.07, 2.4, 2.44, 2.55], "Al": [2.53]}, "guest_off_its_site_Å": 1.03, "largest_move_of_a_host_atom_Å": 1.29, "the_cell's_moment_μB": 0, "highest_filled_orbital": {"eV": 4.47, "percent_on_the_guest": 77}, "lowest_empty_orbital": {"eV": 8.19, "percent_on_the_guest": 53}}, "-4": {"is_settled": false, "nearest_atoms_Å": {"Al": [2.27], "F": [2.44, 2.5, 2.63, 2.75, 2.92]}, "guest_off_its_site_Å": 1.49, "largest_move_of_a_host_atom_Å": 2.81, "the_cell's_moment_μB": 0, "highest_filled_orbital": {"eV": 6.27, "percent_on_the_guest": 72}, "lowest_empty_orbital": {"eV": 10.1, "percent_on_the_guest": 5}}}}, "HSE06": {"moments_and_shares": "Hirshfeld's and Voronoi's, in our DFT code", "nearest_atoms_of_the_replaced_atom_Å": {"F": [1.8, 1.8, 1.8, 1.8, 1.8, 1.8]}, "by_charge": {"+2": {"is_settled": false, "nearest_atoms_Å": {"F": [1.89, 1.89, 1.89, 1.89, 1.89, 1.89]}, "guest_off_its_site_Å": 0.0, "largest_move_of_a_host_atom_Å": 0.29, "the_cell's_moment_μB": 0, "highest_filled_orbital": {"eV": 0.1, "percent_on_the_guest": 0}, "lowest_empty_orbital": {"eV": 3.52, "percent_on_the_guest": 45}}, "+1": {"is_settled": false, "nearest_atoms_Å": {"F": [1.91, 1.91, 1.91, 1.92, 2.07, 2.07]}, "guest_off_its_site_Å": 0.0, "largest_move_of_a_host_atom_Å": 0.36, "the_cell's_moment_μB": 1, "moment_on_the_guest_μB": 0.51, "highest_filled_orbital": {"eV": 1.45, "percent_on_the_guest": 40}, "lowest_empty_orbital": {"eV": 4.08, "percent_on_the_guest": 50}}, "0": {"is_settled": false, "nearest_atoms_Å": {"F": [2.05, 2.05, 2.05, 2.05, 2.05, 2.05]}, "guest_off_its_site_Å": 0.0, "largest_move_of_a_host_atom_Å": 0.33, "the_cell's_moment_μB": 2, "moment_on_the_guest_μB": 1.22, "highest_filled_orbital": {"eV": 2.17, "percent_on_the_guest": 46}, "lowest_empty_orbital": {"eV": 5.54, "percent_on_the_guest": 60}}, "-1": {"is_settled": false, "nearest_atoms_Å": {"F": [2.09, 2.1, 2.1, 2.1, 2.28, 2.29]}, "guest_off_its_site_Å": 0.0, "largest_move_of_a_host_atom_Å": 0.59, "the_cell's_moment_μB": 1, "moment_on_the_guest_μB": 0.72, "highest_filled_orbital": {"eV": 4.37, "percent_on_the_guest": 64}, "lowest_empty_orbital": {"eV": 7.19, "percent_on_the_guest": 69}}, "-2": {"is_settled": false, "nearest_atoms_Å": {"F": [2.12, 2.14, 2.3, 2.41, 2.47, 2.58]}, "guest_off_its_site_Å": 0.72, "largest_move_of_a_host_atom_Å": 0.96, "the_cell's_moment_μB": 0, "highest_filled_orbital": {"eV": 5.72, "percent_on_the_guest": 76}, "lowest_empty_orbital": {"eV": 10.53, "percent_on_the_guest": 32}}, "-4": {"is_settled": false, "nearest_atoms_Å": {"Al": [2.27], "F": [2.41, 2.47, 2.64, 2.74, 2.91]}, "guest_off_its_site_Å": 1.49, "largest_move_of_a_host_atom_Å": 2.81, "the_cell's_moment_μB": 0, "highest_filled_orbital": {"eV": 6.99, "percent_on_the_guest": 56}, "lowest_empty_orbital": {"percent_on_the_guest": 3}}}}, "DD-RSH-CAM": {"moments_and_shares": "Hirshfeld's and Voronoi's, in our DFT code", "nearest_atoms_of_the_replaced_atom_Å": {"F": [1.77, 1.77, 1.77, 1.77, 1.77, 1.77]}, "by_charge": {"+2": {"is_settled": false, "nearest_atoms_Å": {"F": [1.84, 1.84, 1.84, 1.84, 1.84, 1.85]}, "guest_off_its_site_Å": 0.01, "largest_move_of_a_host_atom_Å": 0.31, "the_cell's_moment_μB": 0, "highest_filled_orbital": {"eV": 0.06, "percent_on_the_guest": 0}, "lowest_empty_orbital": {"eV": 8.6, "percent_on_the_guest": 49}}, "+1": {"is_settled": false, "nearest_atoms_Å": {"F": [1.86, 1.86, 1.87, 1.87, 2.03, 2.03]}, "guest_off_its_site_Å": 0.0, "largest_move_of_a_host_atom_Å": 0.36, "the_cell's_moment_μB": 1, "moment_on_the_guest_μB": 0.58, "highest_filled_orbital": {"eV": 1.56, "percent_on_the_guest": 39}, "lowest_empty_orbital": {"eV": 9.07, "percent_on_the_guest": 55}}, "0": {"is_settled": false, "nearest_atoms_Å": {"F": [2.01, 2.01, 2.02, 2.02, 2.01, 2.02]}, "guest_off_its_site_Å": 0.0, "largest_move_of_a_host_atom_Å": 0.35, "the_cell's_moment_μB": 2, "moment_on_the_guest_μB": 1.35, "highest_filled_orbital": {"eV": 2.21, "percent_on_the_guest": 44}, "lowest_empty_orbital": {"eV": 11.09, "percent_on_the_guest": 66}}, "-1": {"is_settled": false, "nearest_atoms_Å": {"F": [2.07, 2.08, 2.08, 2.09, 2.25, 2.27]}, "guest_off_its_site_Å": 0.01, "largest_move_of_a_host_atom_Å": 0.63, "the_cell's_moment_μB": 1, "moment_on_the_guest_μB": 0.78, "highest_filled_orbital": {"eV": 4.93, "percent_on_the_guest": 65}, "lowest_empty_orbital": {"eV": 13.11, "percent_on_the_guest": 74}}, "-2": {"is_settled": false, "nearest_atoms_Å": {"F": [2.19, 2.22, 2.24, 2.35, 2.36, 2.4]}, "guest_off_its_site_Å": 0.42, "largest_move_of_a_host_atom_Å": 0.9, "the_cell's_moment_μB": 0, "highest_filled_orbital": {"eV": 6.92, "percent_on_the_guest": 79}, "lowest_empty_orbital": {"eV": 15.85, "percent_on_the_guest": 25}}, "-3": {"is_settled": false, "nearest_atoms_Å": {"F": [2.34, 2.36, 2.4, 2.41, 3.01], "Al": [2.38]}, "guest_off_its_site_Å": 1.25, "largest_move_of_a_host_atom_Å": 2.82, "the_cell's_moment_μB": 1, "moment_on_the_guest_μB": 0.56, "highest_filled_orbital": {"eV": 8.02, "percent_on_the_guest": 52}, "lowest_empty_orbital": {"eV": 13.28, "percent_on_the_guest": 50}}, "-4": {"is_settled": false, "nearest_atoms_Å": {"Al": [2.29], "F": [2.38, 2.41, 2.6, 2.67, 2.97]}, "guest_off_its_site_Å": 1.43, "largest_move_of_a_host_atom_Å": 2.85, "the_cell's_moment_μB": 0, "highest_filled_orbital": {"eV": 9.22, "percent_on_the_guest": 53}, "lowest_empty_orbital": {"eV": 16.57, "percent_on_the_guest": 3}}}}}, "structure": {"host": {"relaxed_in": "r²SCAN", "relaxed_by": "our DFT code", "cell": {"a": 4.884, "c": 12.484}, "sites": [["Al", "6b", 0, 0, 0], ["F", "18e", 0.4135, 0, 0.25]], "starting_structure": "a measured one from the Crystallography Open Database"}, "defect_in_r²SCAN": {"supercell_vectors_Å": [[-4.884, -8.459, 0.0], [-9.768, 0.0, 0.0], [-4.884, -2.82, -8.323]], "the_16_nearest_atoms_from_the_guest_by_charge_Å": {"+2, not settled": [["F", -0.71, -1.4, -1.1], ["F", -0.86, 1.32, -1.1], ["F", 1.58, 0.1, -1.09], ["F", -1.57, -0.1, 1.1], ["F", 0.87, -1.31, 1.11], ["F", 0.7, 1.41, 1.12], ["F", 1.37, -3.1, -0.98], ["F", -2.01, -2.74, 0.99], ["F", 2.01, 2.74, -0.98], ["F", -1.37, 3.11, 0.99], ["F", -3.38, 0.37, -0.99], ["F", 3.38, -0.37, 1.0], ["Al", 0.03, -2.93, -2.15], ["Al", -2.55, 1.44, -2.15], ["Al", 2.52, 1.49, -2.15], ["Al", -2.52, -1.49, 2.16]], "+1, not settled": [["F", -1.58, -0.12, 1.12], ["F", 1.59, 0.12, -1.12], ["F", -0.91, 1.32, -1.11], ["F", 0.91, -1.32, 1.11], ["F", -0.74, -1.55, -1.18], ["F", 0.75, 1.55, 1.18], ["F", -1.98, -2.75, 0.98], ["F", 1.99, 2.75, -0.98], ["F", -3.39, 0.36, -0.99], ["F", 3.39, -0.36, 0.98], ["F", -1.37, 3.14, 1.0], ["F", 1.38, -3.13, -1.0], ["Al", -2.49, -1.47, 2.13], ["Al", -2.51, 1.42, -2.13], ["Al", 2.52, -1.42, 2.13], ["Al", 2.5, 1.47, -2.13]], "0, not settled": [["F", -0.98, 1.4, -1.16], ["F", 1.71, 0.15, -1.16], ["F", -0.72, -1.56, -1.16], ["F", -1.7, -0.16, 1.18], ["F", 0.73, 1.55, 1.18], ["F", 0.99, -1.41, 1.18], ["F", 2.01, 2.76, -0.98], ["F", -1.38, 3.12, 1.01], ["F", -3.4, 0.35, -0.99], ["F", 1.39, -3.13, -0.98], ["Al", -2.48, 1.44, -2.11], ["F", -2.01, -2.77, 1.01], ["Al", 2.5, 1.42, -2.11], ["F", 3.4, -0.37, 1.01], ["Al", -0.01, -2.89, -2.11], ["Al", 0.02, 2.88, 2.14]], "-1, not settled": [["F", -1.74, -0.14, 1.19], ["F", 1.76, 0.15, -1.18], ["F", -0.99, 1.47, -1.18], ["F", 1.0, -1.45, 1.19], ["F", -0.91, -1.71, -1.24], ["F", 0.92, 1.72, 1.26], ["F", -1.98, -2.77, 1.0], ["Al", -2.48, -1.42, 2.11], ["Al", -2.46, 1.45, -2.11], ["F", 1.99, 2.77, -0.99], ["Al", 2.47, -1.44, 2.12], ["Al", 2.49, 1.43, -2.1], ["F", 1.38, -3.14, -0.99], ["F", -3.41, 0.36, -1.0], ["F", -1.36, 3.14, 1.0], ["F", 3.42, -0.36, 1.01]], "-2, not settled": [["F", 0.23, -1.99, 0.34], ["F", 0.19, 2.05, 0.12], ["F", -2.38, 0.2, 0.27], ["F", 1.19, 0.5, -2.07], ["Al", 1.89, -1.18, 1.21], ["F", -1.1, -1.2, -1.97], ["F", 1.57, 0.3, 2.31], ["F", -1.48, 1.56, -1.94], ["F", 2.93, -0.06, 0.18], ["F", -1.51, -1.41, 2.27], ["F", -1.48, 2.04, 2.21], ["Al", -3.0, -1.05, 1.23], ["Al", -0.46, 3.2, 1.23], ["F", 1.06, -2.16, 2.49], ["F", -2.52, -2.45, 0.18], ["F", 2.5, -2.56, 0.19]], "-4, not settled": [["Al", -0.75, 1.8, 1.15], ["F", 0.99, -0.99, -1.99], ["F", 0.23, -2.46, 0.41], ["F", -1.72, 0.29, -1.98], ["F", -2.43, -1.25, 0.3], ["F", 1.33, 1.8, -1.88], ["F", 1.3, -1.15, 2.48], ["F", -1.78, 0.75, 2.36], ["F", 0.55, 1.42, 2.69], ["F", 2.73, -1.45, 0.3], ["F", 0.82, 2.91, 0.76], ["F", -1.17, 2.96, -0.25], ["F", -2.77, 1.7, 0.5], ["Al", 1.65, -2.52, 1.32], ["Al", 1.71, 0.3, -2.82], ["F", -1.32, -2.51, -1.94]]}}}, "notes": {"on all the methods": ["Charges from +2 to −4 were calculated, in a supercell of 64 atoms whose images lie 9.8 Å apart. There, at one mean-value k-point, away from Γ, VASP relaxed 33 defect structures with PBEsol, and then, with r²SCAN, the best at each charge that the defect held. A relaxation stops, often at its first step in the second functional, once it is predicted to gain under 4 meV more in the first or 8 meV in the second (16 after its first step), and that gain is counted. One that runs out of steps may have up to 50 meV left. The size correction (after Kumagai and Oba) uses a static permittivity of 4.7 to 5.0 by axis.", "An electron that might trap itself beside it wasn't sought.", "Only the nearest neighbours are listed, so longer bonds may be left out.", "Every value leaves out spin–orbit coupling, which in r²SCAN hardly changes the host's gap. It is strong in the 5d shell of Au, so any level or spin that involves that shell is less sure.", "The host was relaxed with its symmetry kept. On a coarser k-mesh that both codes took, VASP's gap with the supercell's PAW files differs from our DFT code's in HSE06 by −0.041 eV (−0.4%), and in DD-RSH-CAM by −0.172 eV (−1.1%). The conduction-band bottom is set by our DFT code's gap, so depths below it from VASP's cells would change by as much against VASP's own.", "DD-RSH-CAM's share of exact exchange comes from the electronic permittivity in r²SCAN, and wasn't made self-consistent. Fitted to the screening in the random-phase approximation on r²SCAN's bands, its inverse range is 1.55 Å⁻¹.", "The search can miss a lower structure. In the quickest 59 settled defects of a random sample, twelve further random starting structures at each charge that they held lowered the least energy at some Fermi level by over 0.1 eV in 8, in r²SCAN's first supercell, and by up to 1.3 eV (26% of that gap). This record's search had no such random structures.", "To scale any error here, 0.1 eV is 0.95% of this crystal's gap in HSE06. The tests and other runs of ours that the methods' notes cite mostly used earlier builds of the programs."], "on r²SCAN": ["The band edges are HSE06's, by our DFT code, 10.5 eV apart, with the top placed by VASP. Aligned by the mean electrostatic potential, HSE06's valence-band top lies 1.18 eV below r²SCAN's, and its conduction-band bottom 0.26 eV above r²SCAN's, whose gap is 9.08 eV with the supercell's settings. Unless it is said below, a deep level stays put while those edges move, so its depth changes by that edge's shift.", "The defect's levels aren't settled, since at a charge of +2 and −2 a run didn't finish or didn't settle, and at a charge of −4 a rearrangement reached the far half of the cell. Started from the same rearrangement, the perfect supercell gains nothing that matters in PBEsol, so the rearrangement is the defect's own, and reaches too far for this cell.", "The study goes on without counting those runs of the defect, so none of the numbers below is settled. It takes more than one electron at once, but there the charge −3 lies 0.01 eV higher, so near that a negative U isn't shown.", "At a charge of 0, with two unpaired electrons and 60% of the atoms' spin on one Au, it has 6 F at 2.06 to 2.09 Å, where Al had 6 F at 1.80 Å. At a charge of −1, with one unpaired electron and 70% of the atoms' spin on one Au, it has 6 F at 2.11 to 2.32 Å, where Al had 6 F at 1.80 Å. At a charge of +1, with one unpaired electron and 51% of the atoms' spin on one Au, it has 6 F at 1.94 to 2.09 Å, where Al had 6 F at 1.80 Å. At a charge of +2, it has 6 F at 1.92 Å, where Al had 6 F at 1.80 Å. At a charge of −2, it has 4 F at 2.04 to 2.44 Å, where Al had 6 F at 1.80 Å (of which 2 F are now 2.55 to 2.90 Å away), and lies 1.0 Å off the site, and one F atom has moved 1.3 Å away from the defect's site.", "Formation energy, not settled: 1.99 eV with the Fermi level in mid-gap (−2.24 eV at the valence-band top and −6.11 eV at the conduction-band bottom), under the conditions of growth that favour the defect most, with chemical potentials, counted from the elements at 0 K, of 0.00 eV for Au and −10.86 eV for Al, in equilibrium with solid AuF₃ from the Materials Project. Where the energy is below zero, the defect would form until it had moved the Fermi level.", "At a charge of −1 the defect can capture a hole from the valence-band top, which frees 5.60 eV. Its luminescence isn't settled, since its levels aren't, so these numbers are only for information. The atoms then move, by 2.1 amu^½ Å in mass-weighted distance, and give 1.70 eV to phonons, so the emission peaks at 3.90 eV. Of that relaxation, 0.66 eV is the correction for the cell's size, mostly for the ions' polarisation beyond it. The motion and its forces are only those within the cell. By the forces that set off that motion, the phonons' mean energy is 64 meV, and so the Huang–Rhys factor is 27. That makes the band 0.78 eV wide at half its height in the cold, and 0.84 eV at 300 K. The two states' parabolas cross 2.2 eV up, which is the classical barrier to capture without light. Any error in HSE06's gap passes into these energies.", "At a charge of +2, −2 and −4 at least one starting structure didn't settle, or moved atoms too far out for this cell, and is left out. Where Au has a partly filled d or f shell, its levels are less sure, since r²SCAN misplaces such a shell.", "These further numbers aren't settled. Another state at a charge of −4 isn't counted, since a rearrangement reached the far half of the cell. If it is counted, then by r²SCAN's own states, at +2, +1, 0, −1, −2, −3 and −4, (−2/−4) lies 0.97 eV below the conduction-band bottom.", "The chemical potentials rest on energies at 0 K in r²SCAN, by our DFT code, of the elements, the host and any competing phases, each relaxed within its symmetry and searched for lower magnetic states in small cells. Those phases were picked from lists of known and predicted crystals by earlier calculations and learned potentials' estimates, so one may have been missed. Unmeasured cells that seem to be only the host with a little of the guest weren't counted.", "The formation energy depends only on the difference between the two chemical potentials, and other pairs may give the same.", "The potentials depend on a compound of which our lists have no measured structure. If it isn't really so stable, the defect would usually cost less."], "on HSE06": ["The defect's levels aren't settled, since at a charge of +2 and −2 a run didn't finish or didn't settle, and at a charge of −4 a rearrangement reached the far half of the cell. Started from the same rearrangement, the perfect supercell gains nothing that matters in PBEsol, so the rearrangement is the defect's own, and reaches too far for this cell. The study goes on without counting those runs of the defect, so none of the numbers below is settled.", "Our DFT code then relaxed the perfect cell and nine of the defect's structures in HSE06, on the same lattice. The perfect cell's atoms moved by up to 0.01 Å, which gained 0.02 eV, and the defect's structures were given the same moves beforehand. The valence-band top and the gap of 10.54 eV are HSE06's by our DFT code for the crystal's own cell, whose atoms were relaxed likewise, but on a k-mesh and with its symmetry kept. That widened the gap by 0.03 eV.", "At each structure's end our DFT code searched for a lower electronic state, with the net spin free. The atoms were held in that search, so it can miss a state that is lower only once they have moved. For the states that count it found none more than 0.03 eV lower.", "At a charge of −2 the defect was also relaxed from the structure and spin that it has in DD-RSH-CAM, which gave no clearly lower state that it holds tightly.", "It takes more than one electron at once, but there the charge −3 lies 0.02 eV higher, so near that a negative U isn't shown.", "At a charge of 0, with two unpaired electrons and 61% of the atoms' spin on one Au, it has 6 F at 2.05 Å, where Al had 6 F at 1.80 Å. At a charge of +1, with one unpaired electron and 51% of the atoms' spin on one Au, it has 6 F at 1.91 to 2.07 Å, where Al had 6 F at 1.80 Å. At a charge of −1, with one unpaired electron and 70% of the atoms' spin on one Au, it has 6 F at 2.09 to 2.29 Å, where Al had 6 F at 1.80 Å. At a charge of +2, it has 6 F at 1.89 Å, where Al had 6 F at 1.80 Å. At a charge of −2, it has 6 F at 2.12 to 2.58 Å, where Al had 6 F at 1.80 Å, and lies 0.7 Å off the site, and one F atom has moved 1.0 Å away from the defect's site.", "The defect's own relaxation in HSE06 gained 0.10 eV at +2, 0.06 eV at +1, 0.03 eV at 0, 0.03 eV at −1, 0.22 eV at −2, 0.02 eV at −3 and 0.02 eV at −4.", "Its luminescence isn't settled, since its levels aren't, so these numbers are only for information. The atoms then move, by 2.2 amu^½ Å in mass-weighted distance, and give 1.71 eV to phonons, so the emission peaks at 3.62 eV. Of that relaxation, 0.67 eV is the correction for the cell's size, mostly for the ions' polarisation beyond it. The motion and its forces are only those within the cell. By the forces that set off that motion, the phonons' mean energy is 66 meV, and so the Huang–Rhys factor is 26. That makes the band 0.79 eV wide at half its height in the cold, and 0.86 eV at 300 K. The two states' parabolas cross 1.9 eV up, which is the classical barrier to capture without light. Any error in HSE06's gap passes into these energies.", "At a charge of +2, −2 and −4 at least one starting structure didn't settle, or moved atoms too far out for this cell, and is left out. Where Au has a partly filled d or f shell, its levels are less sure, since its starting structures and spins come from semilocal functionals, and a hybrid too can misplace such a shell.", "These further numbers aren't settled. Another state at a charge of −4 isn't counted, since a rearrangement reached the far half of the cell before the hybrid's own relaxation. If it is counted, then by HSE06's own states, at +2, +1, 0, −1, −2, −3 and −4, (−2/−4) lies 0.97 eV below the conduction-band bottom."], "on DD-RSH-CAM": ["The defect's levels aren't settled, since at a charge of +2 and −2 a run didn't finish or didn't settle, and at a charge of −4 a rearrangement reached the far half of the cell. Started from the same rearrangement, the perfect supercell gains nothing that matters in PBEsol, so the rearrangement is the defect's own, and reaches too far for this cell. The study goes on without counting those runs of the defect, so none of the numbers below is settled.", "Our DFT code then relaxed the perfect cell and nine of the defect's structures in DD-RSH-CAM, on the same lattice. The perfect cell's atoms moved by up to 0.14 Å, which gained 0.98 eV, and the defect's structures were given the same moves beforehand. The valence-band top and the gap of 15.53 eV are DD-RSH-CAM's by our DFT code for the crystal's own cell, whose atoms were relaxed likewise, but on a k-mesh and with its symmetry kept. That widened the gap by 0.12 eV. DD-RSH-CAM's share of exact exchange falls from 100% at short range to 51% at long range, which is the inverse of the crystal's electronic permittivity, and is half way between at 0.3 Å.", "At each structure's end our DFT code searched for a lower electronic state, with the net spin free. The atoms were held in that search, so it can miss a state that is lower only once they have moved. For the states that count it found none more than 0.03 eV lower.", "At a charge of −2 the defect was also relaxed from the structure and spin that it has in HSE06, which gave no clearly lower state that it holds tightly.", "That puts (+2/+1) 9.05 eV, (+1/0) 7.74 eV, (0/−1) 4.92 eV, (−1/−2) 2.57 eV and (−2/−4) 0.30 eV below HSE06's conduction-band bottom.", "At a charge of 0, with two unpaired electrons and 68% of the atoms' spin on one Au, it has 6 F at 2.01 Å, where Al had 6 F at 1.77 Å. At a charge of +1, with one unpaired electron and 58% of the atoms' spin on one Au, it has 6 F at 1.86 to 2.03 Å, where Al had 6 F at 1.77 Å. At a charge of −1, with one unpaired electron and 75% of the atoms' spin on one Au, it has 6 F at 2.07 to 2.27 Å, where Al had 6 F at 1.77 Å. At a charge of +2, it has 6 F at 1.84 Å, where Al had 6 F at 1.77 Å. At a charge of −2, it has 6 F at 2.19 to 2.40 Å, where Al had 6 F at 1.77 Å, and lies 0.4 Å off the site, and 3 F atoms have moved 0.7 to 0.9 Å away from the defect's site.", "The defect's own relaxation in DD-RSH-CAM gained 0.28 eV at +2, 0.14 eV at +1, 0.11 eV at 0, 0.18 eV at −1, 0.76 eV at −2, 0.58 eV at −3 and 0.60 eV at −4.", "Its luminescence isn't settled, since its levels aren't, so these numbers are only for information. The atoms then move, by 2.4 amu^½ Å in mass-weighted distance, and give 2.06 eV to phonons, so the emission peaks at 6.34 eV. Of that relaxation, 0.70 eV is the correction for the cell's size, mostly for the ions' polarisation beyond it. The motion and its forces are only those within the cell. By the forces that set off that motion, the phonons' mean energy is 73 meV, and so the Huang–Rhys factor is 28. That makes the band 0.91 eV wide at half its height in the cold, and 0.97 eV at 300 K. The two states' parabolas cross 4.9 eV up, which is the classical barrier to capture without light. Any error in DD-RSH-CAM's gap passes into these energies.", "At a charge of +2, −2 and −4 at least one starting structure didn't settle, or moved atoms too far out for this cell, and is left out. Where Au has a partly filled d or f shell, its levels are less sure, since its starting structures and spins come from semilocal functionals, and a hybrid too can misplace such a shell.", "These further numbers aren't settled. Another state at a charge of −4 isn't counted, since a rearrangement reached the far half of the cell before the hybrid's own relaxation. If it is counted, then by DD-RSH-CAM's own states, at +2, +1, 0, −1, −2, −3 and −4, (−2/−4) lies 2.22 eV below the conduction-band bottom."]}, "run_times": ["HSE06 single point, with a search for lower states, in our DFT code, 2 runs (64 atoms): 109 to 286 s each on 8 vCPUs (AMD EPYC).", "HSE06 relaxation, with a search for lower states, in our DFT code, 11 runs (64 atoms): 71 to 1,097 s each on 8 vCPUs (AMD EPYC, Intel Xeon).", "HSE06 band edges of the host in our DFT code (8 atoms): 6 s on 16 vCPUs (AMD EPYC).", "HSE06 relaxation of the host's own cell in our DFT code (8 atoms): 19 s on 8 vCPUs (AMD EPYC).", "HSE06 band edges of the host in our DFT code (8 atoms): 10 s on 8 vCPUs (AMD EPYC).", "DD-RSH-CAM single point, with a search for lower states, in our DFT code, 2 runs (64 atoms): 190 to 372 s each on 8 vCPUs (AMD EPYC, Intel Xeon).", "DD-RSH-CAM relaxation, with a search for lower states, in our DFT code, 11 runs (64 atoms): 182 to 1,870 s each on 8 vCPUs (AMD EPYC, Intel Xeon).", "DD-RSH-CAM band edges of the host in our DFT code (8 atoms): 11 s on 16 vCPUs (AMD EPYC).", "DD-RSH-CAM relaxation of the host's own cell in our DFT code (8 atoms): 32 s on 8 vCPUs (AMD EPYC).", "DD-RSH-CAM band edges of the host in our DFT code (8 atoms): 18 s on 8 vCPUs (AMD EPYC)."]}